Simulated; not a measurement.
{"formula": "AgCuSc2O4", "space_group": "P-6m2", "property": "refractive index and optical absorption", "method": {"name": "r²SCAN by independent particles, moved to HSE06's gap, without excitons, local fields, phonons or spin–orbit coupling", "program": "dft", "known_error": "In our tests on 54 crystals with direct gaps over 1.2 eV, it missed the refractive index measured below the gap by 3% on average, while Abbe numbers were about a quarter too high, and absorption near the edge was often only half the measured."}, "notes": ["The onsets share the error of HSE06's gap. In our tests on 80 compounds of Cu or Ag, HSE06 missed the measured gap by 0.35 eV on average, and was usually too narrow.", "The remaining notes are on the crystal's structure and ground state.", "r²SCAN binds monovalent Cu in oxides too weakly against divalent Cu and the metal, by about 0.1 eV for each Cu atom in our test against measurement. So it makes Cu₂O unstable against CuO and Cu, though the real one is stable.", "r²SCAN puts Cu's and Ag's filled d levels too high, so such a compound's gap is typically 0.8 to 1.5 eV too narrow, and can close."], "structure": {"cell": {"a": 3.21, "c": 11.877}, "sites": [["Ag", "1a", 0, 0, 0], ["Cu", "1d", "1/3", "2/3", 0.5], ["Sc", "2i", "2/3", "1/3", 0.2608], ["O", "2g", 0, 0, 0.1748], ["O", "2h", "1/3", "2/3", 0.3467]], "relaxed_in": "r²SCAN", "starting_structure": "a calculated one from the Open Quantum Materials Database"}, "values": {"refractive_index_at_long_wavelengths": 2.21, "electronic_permittivity": 4.89, "refractive_index_at_589_nm": 2.31, "refractive_index_at_589_nm_by_polarisation": {"across c": 2.36, "along c": 2.21}, "birefringence_at_long_wavelengths": 0.119, "birefringence_at_589_nm": 0.151, "abbe_number": 15, "onset_of_direct_absorption_at_1_per_μm_eV": 3.57, "onset_above_band_gap_eV": 0.5, "onset_of_direct_absorption_at_10_per_μm_eV": 3.78, "direct_absorption_at_589_nm_per_μm": 0, "efficiency_of_an_ideal_solar_cell_0.5_μm_thick_by_direct_absorption_percent": 0.8}, "ground_state": {"method": "r²SCAN", "program": "dft", "energy_above_hull_meV_per_atom": 59, "magnetic_order": "none"}, "notes_on_the_results": {"notes": ["Every transition is moved up by 1.03 eV, which makes the least direct gap 3.57 eV, as in HSE06. The band gap in HSE06 is 3.07 eV, and without phonons nothing is absorbed between the two.", "The transition across r²SCAN's least direct gap, at M, is weak: its Kane energy 2|p|²/m is 0.80 eV, as a mean over polarisations (1.2 across c and 0.00 along c). The first transition at that point whose mean Kane energy is 1 eV or more lies 1.04 eV higher.", "The polarisations' onsets lie close together: their spread, from where one reaches 1 per μm to where all do, is 0.08 eV.", "Up to 11 eV, the mean ε₂, smoothed, has 5 peaks, of which the lowest in energy and the most prominent are 4.3 at 4.2 eV, 7.5 at 5.3 eV, 6.6 at 6.6 eV and 5.0 at 8.4 eV.", "Sunlight (AM1.5G) offers 1.5 mA/cm² above the band gap of 3.07 eV, of which a film 500 nm thick on a mirror, with no reflection at its front, absorbs 0.3 by direct transitions. With only the radiative loss of a perfect absorber with that gap, a film's efficiency would be 0.8%. With so indirect a gap a real film also absorbs with a phonon's help, as silicon does, and could be far more efficient."]}, "run_times": {"this_property": ["HSE06 single point with band energies (8 atoms, 98 k-points, bands at 6 k-points): 18 s on 16 vCPUs (AMD EPYC).", "r²SCAN single point with independent-particle optics, 2 runs (8 atoms, 243 k-points): 12 s (1 k-point for the optics, 24 empty bands) and 3.7 min (34 empty bands) on 4 vCPUs (AMD EPYC).", "Together these used 20 vCPU-minutes."]}}